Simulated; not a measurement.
{"formula": "Mg4NbPt5", "space_group": "P4/mmm", "property": "plasma frequency and Fermi velocity", "method": {"name": "r²SCAN", "program": "The DFT code and BoltzTraP2 26.3.1", "known_error": "In our tests on 28 metals, its plasma frequencies missed the measured ones by 13% in the median and were mostly too high, most of all in the magnets Fe and FeSn, at 1.7 and 2.6 times the measured."}, "notes": ["BoltzTraP2 interpolated the bands from 364 irreducible k-points. The sums over the Fermi surface are at 300 K, without spin–orbit coupling. The plasma frequency is Drude's, unscreened. All electrons are taken to have one mean free path λ, which isn't calculated. Correlations that make electrons heavier are left out."], "values": {"plasma_frequency_eV": 5.73, "rms_fermi_velocity_1e5_m_per_s": 7.76, "resistivity_times_mean_free_path_1e-16_ohm_m2": 12.8, "lowest_plasma_frequency_eV": 5.47, "highest_plasma_frequency_eV": 5.86, "resistivity_times_mean_free_path_along_best_axis_1e-16_ohm_m2": 12.0, "resistivity_times_mean_free_path_along_worst_axis_1e-16_ohm_m2": 14.7}, "structure": {"cell": {"a": 2.924, "c": 18.266}, "sites": [["Mg", "2g", 0, 0, 0.207], ["Mg", "2g", 0, 0, 0.4021], ["Nb", "1a", 0, 0, 0], ["Pt", "1d", 0.5, 0.5, 0.5], ["Pt", "2h", 0.5, 0.5, 0.1044], ["Pt", "2h", 0.5, 0.5, 0.304]], "relaxed_in": "r²SCAN", "starting_structure": "a calculated one from the Alexandria database"}, "ground_state": {"method": "r²SCAN", "program": "dft", "energy_above_hull_meV_per_atom": 13, "magnetic_order": "none"}, "notes_on_the_results": {"notes": ["The plasma frequency is 5.86 eV in the ab plane and 5.47 along c, with a root mean square of 5.73. On their own k-mesh, these sums have 0.33 states per eV and atom at the Fermi level.", "The resistivity times λ is 12.0 × 10⁻¹⁶ Ω m² in the ab plane and 14.7 along c, with a harmonic mean of 12.8."]}, "run_times": {"this_property": ["r²SCAN single point with band energies (10 atoms, 507 k-points, bands at 63 k-points): 16 s on 4 vCPUs (AMD EPYC).", "r²SCAN single point with band energies, 4 runs (10 atoms, 507 k-points): from 10 s (bands at 155 k-points) to 16 s (bands at 320 k-points) on 16 vCPUs (AMD EPYC), summing to 50 s.", "BoltzTraP2, band interpolation and Boltzmann transport, 3 runs (10 atoms, 12 bands): from 11 s (63 irreducible k-points) to 12 s (155 irreducible k-points) on 4 vCPUs (AMD EPYC), summing to 34 s.", "Together these used 17 vCPU-minutes."]}}